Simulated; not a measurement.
{"formula": "Sc2O3", "space_group": "Pna2_1", "property": "effective masses", "method": {"name": "r²SCAN without spin–orbit coupling or phonons, as the bare bands' conductivity masses, averaged over each edge's carriers at 300 K", "program": "The DFT code and BoltzTraP2 26.3.1"}, "notes": ["A carrier's mass is the harmonic mean over directions.", "The distance to the next band is the least at one k-point, among the states within 0.1 eV of the edge.", "A density-of-states mass gives the effective density of states at 300 K, and can lie under the conductivity mass where a band isn't parabolic.", "Coordinates of k are in the reciprocal axes of the conventional cell.", "The remaining notes are on the crystal's structure and ground state.", "The gap in r²SCAN is typically 20 to 30% too narrow, by our tests."], "caution": "Some of these results are doubtful; see the notes after them.", "values": {"electron_mass_mₑ": 7.1, "electron_masses_by_direction_mₑ": {"along a": 3.4, "along b": 15, "along c": 16}, "electron_density_of_states_mass_mₑ": 13, "effective_density_of_conduction_states_at_300_K_per_cm3": 1.2e+21, "conduction_bottom_at": "near k = (0.5, 0.5, 0.33)", "distance_to_the_next_conduction_band_eV": 0.0, "hole_mass_mₑ": 4.9, "hole_masses_by_direction_mₑ": {"along b": 4.3, "along c": 5.0, "along a": 5.4}, "hole_density_of_states_mass_mₑ": 3.8, "effective_density_of_valence_states_at_300_K_per_cm3": 1.9e+20, "valence_top_at": "Γ", "distance_to_the_next_valence_band_eV": 0.0}, "structure": {"cell": {"a": 5.404, "b": 9.173, "c": 9.941}, "sites": [["Sc", "4a", 0.182, 0.0335, 0], ["Sc", "4a", 0.1862, 0.6608, 0.008], ["Sc", "4a", 0.1921, 0.3461, 0.7824], ["Sc", "4a", 0.1991, 0.3581, 0.201], ["O", "4a", 0.0128, 0.8281, 0.128], ["O", "4a", 0.0199, 0.4832, 0.632], ["O", "4a", 0.0442, 0.1754, 0.1428], ["O", "4a", 0.1518, 0.6658, 0.3685], ["O", "4a", 0.1546, 0.9919, 0.4095], ["O", "4a", 0.1576, 0.3394, 0.4005]], "relaxed_in": "r²SCAN", "starting_structure": "a calculated one from the Alexandria database"}, "ground_state": {"method": "r²SCAN", "program": "dft", "energy_above_hull_meV_per_atom": 95, "magnetic_order": "none"}, "notes_on_the_results": {"notes": ["The remaining notes are on the crystal's structure and ground state.", "The crystal lies 95 meV per atom above another structure of this formula, a measured one (COD 4501808) in space group Ia-3."], "on_the_method": {"known_error": "We have no test on bands as narrow as its electrons' and holes', whose masses depend strongly on the functional, and whose real carriers often hop as small polarons."}}, "run_times": {"this_property": ["r²SCAN single point with band energies, 6 runs (40 atoms, 24 k-points): from 14 s (bands at 17 k-points) to 5.0 min (bands at 320 k-points) on 16 vCPUs, summing to 9.9 min.", "r²SCAN single point with band energies (40 atoms, 24 k-points, bands at 1 k-point): 20 s on 4 vCPUs (Intel Xeon).", "BoltzTraP2, band interpolation and Boltzmann transport (40 atoms, 16 bands, 429 irreducible k-points): 10 s on 4 vCPUs (AMD EPYC).", "Together these used 2.7 vCPU-hours."]}}